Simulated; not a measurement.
{"formula": "Ba3V4O13", "space_group": "C2/c", "property": "lattice thermal conductivity", "of": {"temperature_K": 600}, "method": {"name": "the phonons' Boltzmann equation with three-phonon, four-phonon and isotope scattering, and wave-like tunnelling between branches, on forces from r²SCAN", "program": "The DFT code, phono3py 4.13 and FourPhonon 1.3, with our own scripts for the force constants", "known_error": "In our tests near 300 K, some in PBEsol, crystals that were too anharmonic for this method or had imaginary modes came out at 0.3 to 4 times the measured value."}, "notes": ["An element's sites are numbered in the order in which the structure lists them.", "Wavevectors q are in the reciprocal axes of the conventional cell.", "The remaining notes are on the crystal's structure and ground state.", "In our tests on thirteen oxides of pentavalent V, the gap in r²SCAN was from 13% narrower than the measured one to 30% wider, and more often wider."], "caution": "Some of these results are doubtful; see the notes after them.", "values": {"conductivity_W_per_m_K": null}, "structure": {"cell": {"a": 15.966, "b": 8.878, "c": 10.243, "beta": 111.6}, "sites": [["Ba", "4e", 0, 0.1001, 0.25], ["Ba", "8f", 0.2028, 0.1713, 0.6899], ["V", "8f", 0.0904, 0.1929, -0.0018], ["V", "8f", 0.1108, 0.4769, 0.3646], ["O", "4e", 0, 0.4228, 0.25], ["O", "8f", 0.0198, 0.1585, 0.5459], ["O", "8f", 0.1107, 0.3933, -0.0063], ["O", "8f", 0.1297, 0.096, 0.8914], ["O", "8f", 0.1438, 0.1379, 0.166], ["O", "8f", 0.162, 0.3188, 0.4357], ["O", "8f", 0.1668, 0.4517, 0.7725]], "relaxed_in": "r²SCAN", "starting_structure": "a measured one from the Crystallography Open Database"}, "ground_state": {"method": "r²SCAN", "program": "dft", "energy_above_hull_meV_per_atom": 2, "magnetic_order": "none"}, "notes_on_the_results": {"notes": ["The conductivity isn't settled, since at 600 K the calculated widths of its phonons are on average 27.0% of their frequencies, counting none as over 100%, and we trust this perturbation theory only up to 8%. Without four-phonon scattering, whose calculated rates are unsure once they are so high, the mean width would be 8.6%. The fitted force constants give no imaginary phonon.", "The solution itself came to 0.66 W/(m K), as a mean over directions. That and the figures below may be far off, and count as no values. In our tests, crystals that were too anharmonic mostly came out at 0.4 to 0.9 times their measured conductivities, but CuI at 4 times. The force constants were fitted to the forces in 70 randomly displaced supercells, with Born charges found by perturbation theory with r²SCAN.", "By direction, the solution came to 0.68 W/(m K) along a, 0.68 along b and 0.64 along c.", "The heat capacity is 2.23 MJ/(m³ K). In displacements as large as classical thermal motion's, the cubic forces are 21% of the harmonic ones. The strongest bonds set that figure, which says little of a loosely held atom. Over all the modes, most of which carry little heat, the phonons' widths are on average 27.0% of their frequencies, and would be 8.6% without four-phonon scattering. Four-phonon collisions make 58% of the scattering of those that carry the heat.", "Half of the heat is carried by phonons below 41 cm⁻¹, and nine tenths below 821, in a spectrum that reaches 981 and whose widest gap runs from 585 to 740. Half is carried by free paths of over 0.41 nm, in modes that hold 0.87% of the heat capacity. Half is carried by phonons that are faster than 1.4 km/s, and half by those that live longer than 0.37 ps. These medians follow whichever modes still carry the heat, so more scattering can raise them.", "By frequency, in steps of 100 cm⁻¹ from zero, the shares of the heat are 65, 10, 5, 6, 2, 0, 0, 0 and 8%, with 3% above 900. By branch, counted from the lowest at each wavevector, the first 6 carry 10, 27, 14, 1, 1 and 1%, and the other 114 together 47%.", "These are the 8 modes with the largest shares of the heat on this mesh of 150 wavevectors, each with its number of equivalent wavevectors, its frequency, speed and lifetime, and their joint share: branch 2 at q = (0, 1/5, 0), ×2, 17 cm⁻¹, 2.1 km/s, 5.5 ps, 6.7%; branch 3 at q = (0, 0, 1/5), ×2, 26 cm⁻¹, 3.9 km/s, 1.6 ps, 5.3%; branch 2 at q = (0, 1/5, 1/5), ×4, 22 cm⁻¹, 2.2 km/s, 2.4 ps, 5.0%; branch 2 at q = (0, 0, 1/5), ×2, 12 cm⁻¹, 2.4 km/s, 2.1 ps, 2.7%; branch 2 at q = (1/3, 0, 0), ×2, 14 cm⁻¹, 2.0 km/s, 2.9 ps, 2.7%; branch 3 at q = (0, 1/5, 0), ×2, 30 cm⁻¹, 3.6 km/s, 0.78 ps, 2.7%; branch 2 at q = (1/3, 1/5, −1/5), ×4, 23 cm⁻¹, 2.1 km/s, 1.3 ps, 2.2%; branch 3 at q = (1/3, 0, 0), ×2, 33 cm⁻¹, 3.8 km/s, 0.55 ps, 1.9%. The modes nearest Γ also stand for the longer waves that the mesh misses, so their shares, and those of the lowest frequencies, depend on the mesh. The four-phonon rates are sampled at random, so the lifetime and share of a mode that is scattered mostly that way can be far off.", "It would be 21% higher without four-phonon scattering, the same with one isotope of each element, and the same by relaxation times. Tunnelling between modes gives 91% of it, or 0.60 W/(m K), which is left out of the shares of the heat above. In grains of 100 nm, whose walls scatter every phonon, it is 0.66 W/(m K), or 100% as much. Of the heat in those grains, tunnelling aside, half is carried below 45 cm⁻¹ and nine tenths below 823, and the lowest three branches carry 49%. With the bulk crystal's tunnelling, the conductivity within such a grain is 0.68 W/(m K) along a, 0.67 along b and 0.63 along c. Tunnelling isn't calculated again for the mean values without four-phonon scattering, with one isotope of each element and in grains, but is held at 0.60 W/(m K).", "By the fitted force constants, the lowest optical mode at Γ is 50 cm⁻¹, with 62% of its kinetic energy on O (22% on O3 and 17% on O1), 24% on V (13% on V2 and 11% on V1) and 14% on Ba (10% on Ba1); and the lowest mode of the waves that double the cell, at q = (0, 0, 1/2), is 21 cm⁻¹, with 41% of its kinetic energy on Ba (23% on Ba2 and 18% on Ba1), 34% on O (11% on O3) and 25% on V (16% on V2). Under 40 cm⁻¹ the fit can be off by tens of cm⁻¹, and can hide a weak instability.", "At 600 K its phonons are strongly damped. Heat then also shifts their frequencies, which is left out, and can change the value by a third or more. The widths and the four-phonon share may be too high, and the conductivity too low, since the crystal has stiff bonds, with phonons up to 981 cm⁻¹, and where such bonds swing, as in a molecular ion, this method can overstate four-phonon scattering.", "A separate calculation of its harmonic spectrum, by frozen waves, found no imaginary mode at its own wavevectors."]}, "run_times": {"this_property": ["Drawing of randomly displaced supercells: 5 s on 4 vCPUs (AMD EPYC).", "r²SCAN single point, 74 runs: from 13 s (120 atoms, 2 k-points) to 76 s (200 atoms, 4 k-points) on 16 vCPUs (AMD EPYC), summing to 40 min.", "r²SCAN DFPT permittivity and Born charges with their ground state (40 atoms, 18 k-points, further k-points of its own for the field's response): 32 s on 16 vCPUs (AMD EPYC).", "phono3py and FourPhonon, phonon Boltzmann transport with three-phonon scattering and randomly sampled four-phonon processes, after a fit of force constants to given forces (40 atoms, 150 three-phonon q-points): 19 min on 16 vCPUs (AMD EPYC).", "Together these used 16 vCPU-hours."]}}